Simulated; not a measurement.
{"formula": "Ba2Pd3As3", "space_group": "Immm", "property": "orbital make-up of the electronic states", "method": {"name": "r²SCAN, with Löwdin's projections of the states", "program": "our DFT code", "known_error": "In our tests on 61 crystals, our DFT code and VASP agreed within 0.05 eV on a centre and 1 point on a share nine times in ten, but another choice of orbitals often changes a share by 10 to 60% of itself, and typically moves a centre by 0.1 eV, or by 0.3 for an early metal's d and 0.7 for a metal's p."}, "notes": ["Our DFT code projects the states on free atoms' orbitals, made orthogonal by Löwdin's method, and our own script averages over energy, so counts and shares are approximate.", "A shell's centre is the mean energy of the middle 80% of its filled states, over all its element's atoms, and its marks are the means around their 10% and 90% points. Its count includes its share of the bonds, so a formally empty shell has one too.", "Energies are from the Fermi level, and states are counted down to −12 eV, or −17 for Ba 5p, As 4s and As 4p. A shell may have gaps between its marks, so its centre is a mean and needn't be a level. Weight in a distant band can pull a mark far out, and the centre too.", "Densities of states are of both spins, and are converged to about 5%, except beside narrow peaks and in dips. Those at the Fermi level are averaged over about 0.1 eV, so beside a steep edge they take in its tail.", "The rest of the states lies in shells that aren't named, such as most elements' outer s, or in no orbital, as between the atoms. Most metals' empty p shells aren't projected on, so their neighbours' counts and shares take in part of that weight.", "The empty d shell of Ba is projected on for the shares, and not for the counts.", "The d shell of Ba is wide enough to take in part of the neighbours' states, so its weight at the Fermi level can be too high.", "These states are calculated without spin–orbit coupling, which would split Ba 5p."], "values": {"filled_shells": {"Ba 5p": {"electrons_per_atom": 6.0, "centre_eV": -13.27, "lower_mark_eV": -13.7, "upper_mark_eV": -11.9}, "Pd 4d": {"electrons_per_atom": 9.4, "centre_eV": -2.85, "lower_mark_eV": -4.5, "upper_mark_eV": -1.3}, "As 4s": {"electrons_per_atom": 1.7, "centre_eV": -10.99, "lower_mark_eV": -13.0, "upper_mark_eV": -6.2}, "As 4p": {"electrons_per_atom": 3.9, "centre_eV": -3.1, "lower_mark_eV": -5.9, "upper_mark_eV": -0.6}}, "states_at_the_fermi_level_per_eV_per_atom": 0.33, "mean_states_per_eV_per_atom_in_ranges_from_the_fermi_level": {"−1.5 to 0 eV": 0.66, "−0.3 to 0 eV": 0.37, "0 to 0.3 eV": 0.27, "0 to 1.5 eV": 0.32}, "shares_at_the_fermi_level_percent": {"As 4p": 44, "Pd 4d": 31, "Ba 5d": 15, "As 4s": 3, "the rest": 7}, "states_at_the_fermi_level_per_eV_per_atom_of_its_element": {"Ba 5d": 0.2, "Pd 4d": 0.27, "As 4s": 0.026, "As 4p": 0.38}}, "structure": {"cell": {"a": 4.465, "b": 4.518, "c": 36.175}, "sites": [["Ba", "4i", 0, 0, 0.1765], ["Ba", "4j", 0.5, 0, 0.0716], ["Pd", "2a", 0, 0, 0], ["Pd", "2c", 0.5, 0.5, 0], ["Pd", "4j", 0.5, 0, 0.2504], ["Pd", "4j", 0.5, 0, 0.391], ["As", "4i", 0, 0, 0.2849], ["As", "4i", 0, 0, 0.3579], ["As", "4j", 0.5, 0, 0.4615]], "relaxed_in": "r²SCAN", "starting_structure": "a calculated one, made by putting other elements into a structure from the Materials Project or the Crystallography Open Database and relaxing it with the learned potential PET-OMat"}, "ground_state": {"method": "r²SCAN", "program": "our DFT code", "energy_above_hull_meV_per_atom": 0, "magnetic_order": "none"}, "notes_on_the_results": {"notes": ["Within 1.5 eV of the Fermi level the density of states, per eV and atom and averaged over about 0.1 eV, is highest (0.99) at −1.00 eV. Within 1.5 eV of the Fermi level it is lowest (0.20) at +0.75 eV."]}, "run_times": {"this_property": ["Our DFT code, r²SCAN single point with density of states, 2 runs (16 atoms, 8×8×8 k-mesh, 15×15×15 k-mesh for the density of states): 2.7 to 2.8 min each on 16 vCPUs (AMD EPYC).", "Of these, the runs added for the analysis of the shells (methods run: r²SCAN) used 45 vCPU-minutes.", "Of these, the runs added for the analysis of the Fermi level (methods run: r²SCAN) used 43 vCPU-minutes.", "A calculation may also rest on runs that weren't added for it."]}}